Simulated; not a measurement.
{"formula": "Ag2MgSiTe4", "space_group": "I-42m", "property": "point defect", "of": {"defect": "V on Mg's site"}, "method": {"name": "HSE06 supercell at one k-point, with the atoms held where r²SCAN+rVV10 left them after a search in PBEsol, and corrected for its size", "program": "VASP 6.6.1, with our DFT code for the band gap and the permittivities, and pydefect 0.10.1 for the correction", "known_error": "Twelve levels of V to Ni in five semiconductors, none an oxide or halide, lay 0.2 eV too near the valence band on average and up to 0.75."}, "notes": ["Charges from +3 to −3 were calculated, in a supercell of 48 atoms whose images lie 11.7 Å apart. There, at one mean-value k-point, away from Γ, VASP relaxed 40 defect structures with PBEsol, and then, with r²SCAN+rVV10, the best at each charge that the defect held. A relaxation stops, often at its first step in the second functional, once it is predicted to gain under 4 meV more in the first or 8 meV in the second, and that gain is counted. One that runs out of steps may have up to 50 meV left. The size correction (after Kumagai and Oba) uses a static permittivity of 9.8 to 9.9 by axis.", "Where V has a partly filled d or f shell, its levels are less sure, since its structures and spins come from semilocal functionals, and a hybrid too can misplace such a shell.", "Only the nearest neighbours are listed, so longer bonds may be left out.", "The remaining notes are on the crystal's structure and ground state.", "r²SCAN+rVV10 puts Cu's and Ag's filled d levels too high, so such a compound's gap is typically 0.6 to 1.1 eV too narrow, and can close.", "With spin–orbit coupling a gap in r²SCAN+rVV10 is usually too narrow, so it needn't be nearer the real one than the gap without."], "caution": "Some of these results are doubtful; see the notes after them.", "values": {"host_band_gap_eV": 1.42, "stable_charges": [1, 0], "transition_levels": [{"charges": "+1/0", "above_valence_band_eV": 0.07, "below_conduction_band_eV": 1.35}]}, "structure": {"cell": {"a": 6.27, "c": 12.535}, "sites": [["Ag", "4d", 0, 0.5, 0.25], ["Mg", "2a", 0, 0, 0], ["Si", "2b", 0, 0, 0.5], ["Te", "8i", 0.2297, 0.2297, 0.3799]], "relaxed_in": "r²SCAN+rVV10", "starting_structure": "a calculated one, made by putting other elements into a structure from the Materials Project or the Crystallography Open Database and relaxing it with the learned potential PET-OMat"}, "ground_state": {"method": "r²SCAN+rVV10", "program": "our DFT code", "energy_above_hull_meV_per_atom": 30, "magnetic_order": "none"}, "notes_on_the_results": {"notes": ["VASP then ran HSE06 on six of the defect's structures and on the perfect cell, with the atoms held. Those are the states that were stable in r²SCAN or might become so, with any other spin that lay lowest in PBEsol but that neither of the two could hold, and the hybrid hasn't tested any other charge. The valence-band top is the perfect cell's highest level, moved by r²SCAN's step from its k-point to the true top, and the gap of 1.4 eV is HSE06's by our DFT code. These values leave out spin–orbit coupling, which narrows the ground state's gap by 0.18 eV.", "As the Fermi level rises through the gap, the defect's charge goes from +1 to 0. (+1/0) lies 0.07 eV above the valence-band top and 1.35 eV below the conduction-band bottom. No negative state was found to be stable in the gap (though the crossing (0/−1) lies only 0.24 eV inside the conduction band).", "Counting from the valence-band top, the study from r²SCAN+rVV10's energies, in the same gap, has (+1/0) at 0.41 eV.", "At a charge of +1, with two unpaired electrons and 84% of the atoms' spin on one V, it has 4 Te at 2.71 Å, where Mg had 4 Te at 2.83 Å. At a charge of 0, with three unpaired electrons and 94% of the atoms' spin on one V, it has 4 Te at 2.73 to 2.80 Å, where Mg had 4 Te at 2.83 Å.", "In HSE06 some of the charge is in a band at a charge of +3 and −2, so those are left out.", "The level (+1/0) lies so near the valence-band top that the charge +1 may not be stable."]}, "run_times": {"this_property": ["Our DFT code, r²SCAN single point, 2 runs (8 atoms): 10 s (36 k-points) and 12 s (147 k-points) on 4 vCPUs (AMD EPYC).", "Our DFT code, r²SCAN single point with band energies, 2 runs (8 atoms, 36 k-points): 12 s (bands at 17 k-points) and 16 s (bands at 39 k-points) on 4 vCPUs (AMD EPYC).", "Our DFT code, HSE06 single point with band energies (8 atoms, 75 k-points, bands at 3 k-points): 78 s on 16 vCPUs (AMD EPYC).", "Our DFT code, r²SCAN single point with band energies (8 atoms, 75 k-points, bands at 4 k-points): 12 s on 4 vCPUs (Intel Xeon Platinum 8488C).", "Our DFT code, r²SCAN DFPT Γ-point phonons, permittivity and Born charges with their ground state (8 atoms, 5×5×5 k-mesh, 7×7×7 k-mesh for the density and further k-points of its own for the field's response): 4.6 min on 4 vCPUs (Intel Xeon 6975P-C).", "pydefect, finite-size charge corrections, 48 runs: 2 to 3 s each on 4 vCPUs (AMD EPYC), summing to 1.9 min.", "Its runs, timed or not, include those on the perfect crystal, and the semilocal search for the defect's structures."]}}